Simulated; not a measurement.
{"formula": "V2O3", "space_group": "R-3c", "property": "the elastic constants, and the bulk, shear and Young's moduli", "method": {"name": "small strains, starting from the crystal as relaxed in vdW-DF3-opt2", "program": "VASP 6.6.1", "run_in": "vdW-DF3-opt2", "as_run": ["VASP strained the relaxed crystal, in vdW-DF3-opt2."], "in_general": "The cell is strained slightly along each independent direction, its atoms are relaxed, and the elastic constants are read from the stresses, in the ground state's own method and magnetic order. The moduli are Hill's means for a dense polycrystal at 0 K. They say how a perfect crystal gives at first, and nothing of when it yields or breaks. Our DFT code, VASP or ABINIT gives the forces and stresses, and our own scripts fit the constants to them. Outside our DFT code they also relax the atoms, and they correct VASP's stress for its cutoff.", "caveats": ["The ground state's runs didn't search the filling of the open d or f shell, so a state of lower energy, perhaps with a gap, may have been missed."]}, "notes": ["VASP strained the relaxed crystal, in vdW-DF3-opt2."], "values": {"bulk_modulus_in_GPa": 244, "shear_modulus_in_GPa": 117, "Young's_modulus_in_GPa": 302}, "structure": {"cell": {"a": 4.812, "c": 14.253}, "sites": [["V", "12c", 0, 0, 0.1598], ["O", "18e", 0.3252, 0, 0.25]], "relaxed_in": "vdW-DF3-opt2", "starting_structure": "a measured one from the Crystallography Open Database"}, "notes_on_the_results": {"notes": ["Elastic constants in GPa (atoms relaxed under strains of about 2%, x along a and y in the plane of a and b): C₁₁ = 355, C₁₂ = 154, C₁₃ = 197, C₃₃ = 412, C₄₄ = 158, C₁₄ = −17.0.", "A polycrystal, by Hill's mean: bulk modulus 244 GPa, shear modulus 117 GPa, Young's modulus 302 GPa, Poisson's ratio 0.29."]}, "run_times": {"this_calculation": ["The learned potential PET-OMat, finite-difference Hessian to precondition DFT's relaxation, 5 runs (10 atoms): 10 to 11 s each on 4 vCPUs (AMD EPYC), summing to 51 s.", "VASP, vdW-DF3-opt2 relaxation in a fixed cell for the elastic constants, 5 runs (10 atoms, 12×12×12 k-mesh, spin-polarised): from 5.8 min (1 step) to 85 min (4 steps) on 16 vCPUs, summing to 4.3 h.", "Together these used 69 vCPU-hours."]}}